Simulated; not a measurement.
{"formula": "YNi2RuGa4", "space_group": "R-3m", "property": "Mössbauer parameters", "of": {"nucleus": "99Ru"}, "method": {"name": "r²SCAN", "program": "dft", "known_error": "In our tests its isomer shifts missed 11 measured ones by 0.06 mm/s on average, of a range of 1.9."}, "notes": ["The parameters are for atoms at rest. Velocities are for the γ ray of 89.4 keV. The coupling is eQVzz, for the excited level's tabulated quadrupole moment Q of +231 mb (Stone, IAEA, INDC(NDS)-0833, 2021).", "The isomer shift is against Ru metal, from the density at the nucleus by a straight line that is fitted to the measured shifts of 11 sites. Four of those are complex ions, which we calculated in salts of our own choice. We haven't compared this nucleus's calculated couplings with measured ones."], "values": {"sites": {"Ru": {"isomer_shift_mm_per_s": -0.51, "quadrupole_coupling_mm_per_s": -0.17, "Vzz_1e21_V_per_m2": -2.22, "asymmetry": 0, "Vzz_axis": "along c (towards a neighbouring Ga)"}}}, "structure": {"cell": {"a": 4.056, "c": 26.279}, "sites": [["Y", "3a", 0, 0, 0], ["Ni", "6c", 0, 0, 0.2321], ["Ru", "3b", 0, 0, 0.5], ["Ga", "6c", 0, 0, 0.13], ["Ga", "6c", 0, 0, 0.4028]], "relaxed_in": "r²SCAN", "starting_structure": "a calculated one from the Alexandria database"}, "ground_state": {"method": "r²SCAN", "program": "dft", "energy_above_hull_meV_per_atom": 77, "magnetic_order": "none"}, "notes_on_the_results": {"notes": ["By Löwdin's projections, Ru's d orbitals hold 7.61 electrons, and dxy + dx²−y² − (dxz + dyz)/2 − dz² is +0.07, with z along the axis of Vzz. These counts move charge from anions to cations, so they compare only between sites with like neighbours, and to about 0.03 electron. A positive imbalance makes Vzz more positive, but uneven p orbitals, which aren't counted, often outweigh it."]}, "run_times": {"this_property": ["r²SCAN single point with electric field gradients, 2 runs (8 atoms): 6 s (1,728 k-points) and 18 s (3,200 k-points) on 16 vCPUs.", "r²SCAN single point (8 atoms, 800 k-points): 34 s on 4 vCPUs (Intel Xeon).", "Together these used 8.7 vCPU-minutes."]}}